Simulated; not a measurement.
{"formula": "Zr3GaP", "space_group": "Cmcm", "property": "relaxed structure and formation energy", "method": {"name": "r²SCAN", "program": "dft", "known_error": "On compounds other than oxides and halides in our tests, it missed measured formation enthalpies by 0.06 eV per atom and volumes by 1.6% on average. Its competing phases and elements may have used any of our builds. Put on one zero, their energies agreed within 0.13 meV per atom in nine of ten, but about one magnetic run in fifty ended in another state."}, "notes": ["A learned potential took the relaxation's first steps, and DFT finished it. No distortion of lower symmetry was looked for, except any that an order of spins or orbitals brings, so the crystal may be unstable against one.", "The hull is built from a list of measured and predicted phases of these elements, in the same method. Most of those were relaxed by a learned potential and then loosely by DFT, which in a few left the potential's cell as it was.", "In our tests the cohesive energies of 22 transition metals missed by 0.4 eV per atom on average, and a compound carries its elements' errors in proportion.", "The states at the Fermi level are averaged over about 0.1 eV.", "A label such as Zr1 counts that element's sites, in the structure's order.", "Our list of phases has no other structure of this formula, so none was compared."], "values": {"formation_energy_eV_per_atom": -0.931, "energy_above_hull_meV_per_atom": 81, "cohesive_energy_eV_per_atom": 5.59, "band_gap_eV": 0.0, "states_at_fermi_level_per_eV_per_atom": 0.51, "unenhanced_sommerfeld_coefficient_mJ_per_K2_per_mol_of_atoms": 1.21, "density_g_per_cm3": 6.16, "volume_Å3_per_atom": 20.19, "magnetic_order": "none", "dimensions_of_bonding": 3, "is_polar": false, "nearest_neighbours_Å": {"Zr–P": 2.5, "Zr–Ga": 2.8}, "neighbours": {"Zr1": "2 P at 2.50 Å (146° apart), 3 Ga (2 at 2.80 and 1 at 3.55 Å) and 12 Zr at 3.49 to 3.75 Å", "Zr2": "2 P at 2.55 Å (95° apart), 3 Ga (2 at 2.85 and 1 at 3.24 Å) and 11 Zr at 3.29 to 3.75 Å", "Ga": "9 Zr (6 at 2.80 to 2.85 and 3 at 3.24 to 3.55 Å)", "P": "6 Zr (2 at 2.50 and 4 at 2.55 Å) [PZr₆ octahedron, angles 85 to 95°]"}, "shortest_distances_of_other_pairs_Å": {"Ga–Ga": 3.75}, "lowest_mixture_of_other_formulas": [{"formula": "Zr4GaP", "space_group": "I422", "share_of_atoms": 0.4, "formation_energy_eV_per_atom": -0.892, "structure_is_from": "our own calculations"}, {"formula": "Zr3P2", "space_group": "Pnma", "share_of_atoms": 0.333, "formation_energy_eV_per_atom": -1.387, "structure_is_by_analogy": true}, {"formula": "ZrGa", "space_group": "I4_1/amd", "share_of_atoms": 0.267, "formation_energy_eV_per_atom": -0.724, "structure_is_from": "the Materials Project"}], "energy_above_that_mixture_meV_per_atom": 81}, "structure": {"cell": {"a": 3.751, "b": 11.256, "c": 9.567}, "sites": [["Zr", "4c", 0, 0.0653, 0.25], ["Zr", "8f", 0, 0.3566, 0.0645], ["Ga", "4c", 0, 0.7502, 0.25], ["P", "4a", 0, 0, 0]], "relaxed_in": "r²SCAN", "before_relaxation": {"source": "a calculated one from the Open Quantum Materials Database", "space_group": "Cmcm", "cell": {"a": 3.747, "b": 11.245, "c": 9.618}, "sites": [["Zr", "4c", 0, 0.0627, 0.25], ["Zr", "8f", 0, 0.3557, 0.0638], ["Ga", "4c", 0, 0.749, 0.25], ["P", "4a", 0, 0, 0]]}}, "notes_on_the_results": {"notes": ["The formation energy is relative to ω-Zr (lower in r²SCAN than its usual form), α-Ga and black P (measured enthalpies usually start from red P or else from white P, which lies higher).", "No lower state came from starting with parallel spins."]}, "run_times": {"relaxation_and_ground_state": ["The learned potential PET-MAD, first guess at the structure, which DFT may not use (10 atoms): 15 s on 4 vCPUs (Intel Xeon).", "r²SCAN single point, 5 runs (10 atoms): from 8 s (48 k-points, spin-polarised) to 17 s (180 k-points, spin-polarised, light settings) on 4 vCPUs, summing to 56 s.", "r²SCAN relaxation, 2 runs (10 atoms): 8 s (192 k-points, 6 steps) and 10 s (450 k-points, 3 steps) on 16 vCPUs (AMD EPYC).", "r²SCAN single point with band energies (10 atoms, 216 k-points, bands at 209 k-points): 9 s on 16 vCPUs (AMD EPYC).", "Together these used 12 vCPU-minutes."]}}